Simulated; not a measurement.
{"formula": "TlIO3", "space_group": "R3m", "property": "large polarons", "method": {"name": "r²SCAN, by Fröhlich's model and Feynman's solution of it, from the band masses, the Born charges and the vibrations at Γ", "program": "dft", "known_error": "In our tests on six simple semiconductors and halides, the electrons' coupling lay within 20% of the value that follows from measurements in five (listed by Devreese, arXiv:cond-mat/0004497) and was half of it in CuCl (whose measured phonon we took from memory), and holes, edges of d or f bands and compounds of Pb, Bi or Po weren't tested."}, "notes": ["Spin–orbit coupling is left out. Where an edge is made of the levels of Tl or I, other than s levels, it can change that carrier's mass severalfold, and the other values change with the mass.", "Masses are in electron masses, at the polar phonons' energy from each band edge, and α is the Fröhlich coupling. The model leaves out short-range forces, which can trap a carrier whatever its α.", "Here k is in the reciprocal vectors of the cell that is given.", "The remaining notes are on the crystal's structure and ground state.", "The gap in r²SCAN is typically 20 to 30% too narrow, by our tests.", "With spin–orbit coupling a gap in r²SCAN is usually too narrow, so it needn't be nearer the real one than the gap without."], "caution": "Some of these results are doubtful; see the notes after them.", "values": {"electron_frohlich_coupling": 3.73, "electron_polaron_binding_meV": 90, "electron_polaron_mass_m_e": 1.3, "hole_frohlich_coupling": 7.26, "hole_polaron_binding_meV": null, "hole_polaron_mass_m_e": null, "mean_longitudinal_polar_phonon_meV": 23}, "structure": {"cell": {"a": 6.311, "c": 8.069}, "sites": [["Tl", "3a", 0, 0, 0], ["I", "3a", 0, 0, 0.4894], ["O", "9b", 0.186, 0.814, 0.2609]], "relaxed_in": "r²SCAN", "starting_structure": "a calculated one from the Materials Project"}, "ground_state": {"method": "r²SCAN", "program": "dft", "energy_above_hull_meV_per_atom": 0, "magnetic_order": "none"}, "notes_on_the_results": {"notes": ["ε∞ is 4.28 and ε₀ is 24.3, and 1/ε∞ − 1/ε₀, as a mean over directions, is 0.190. The longitudinal polar modes that screen most lie between 10 and 97 meV. One mean stands for them only roughly.", "Electrons, at the zone-boundary point k = (0, 0, 1.5): the conductivity mass is 0.54, and α uses ⟨√m⟩² = 0.53, over 2 bands. Summed over the polar modes, α is 3.73, and with a mean phonon of 23 meV the length √(ħ/2mω) is 17.8 Å. The polaron is bound by 89.7 meV, and its mass is 1.3. The bands' mixing, which is left out, would make the polaron heavier. By direction and band, the masses run from about 0.30 to 1.1 or more, so one mass stands for them only roughly.", "Holes, at the zone-boundary point k = (0, 0, 1.5): the conductivity mass is 2.0, and α uses ⟨√m⟩² = 2.0. Summed over the polar modes, α is 7.26, and with a mean phonon of 23 meV the length √(ħ/2mω) is 9.1 Å. The polaron is bound by 195 meV, and its mass is 44. The polaron's binding and mass count as no value, since so strongly coupled a carrier may well trap itself and hop, which a large polaron's model doesn't describe."]}, "run_times": {"this_property": ["r²SCAN DFPT Γ-point phonons, permittivity and Born charges with their ground state (5 atoms, 108 k-points, further k-points of its own for the field's response): 22 s on 4 vCPUs (AMD EPYC).", "r²SCAN DFPT Γ-point phonons with their ground state (5 atoms, 500 k-points): 12 s on 16 vCPUs (AMD EPYC).", "r²SCAN single point with band energies (5 atoms, 108 k-points, bands at 56 k-points): 9 s on 4 vCPUs (AMD EPYC).", "Together these used 5.3 vCPU-minutes."]}}